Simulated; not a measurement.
{"material": "Ba₀.₅Pb₀.₅SnO₃/BaTiO₃ on KTaO₃(001)", "family": "junctions of perovskite oxides", "design": {"substrate": "KTaO3", "face": "001", "first": "Ba0.5Pb0.5SnO3", "second": "BaTiO3"}, "junction": "Ba₀.₅Pb₀.₅SnO₃/BaTiO₃ on KTaO₃(001)", "structure": "perovskite", "substrate": "KTaO₃", "face": "(001)", "method": {"program": "dft", "version": "0.2.0 for most permittivities and relaxations of superlattices", "settings": "PAW at 520 eV. Each layer is relaxed in r²SCAN as a strained bulk crystal. Its band edges are those of a dielectric-dependent hybrid, which is PBE0 with its share of exact exchange set once to the inverse of the layer's electronic permittivity in r²SCAN. r²SCAN adds the shifts from a finer k-mesh and from spin–orbit coupling. The potentials at the atoms of an r²SCAN superlattice line up the two layers, whose middles are held while the interfaces relax, and the barriers are the mean of its two interfaces'."}, "check_against_measurements": {"summary": "The barrier for holes was compared with five measured junctions (Schafranek et al., 2011; Treske et al., 2015; Baniecki et al., 2017; Kim et al., 2019; Hoffmann et al., 2026), which are too few for a verdict. Two of the five are photoemission values that their authors think 0.3 and 0.4 eV too small, and two more junctions were left out since laboratories disagree. Its mean error was 0.58 eV in a value, more than the measured values' mean size of 0.34 eV, and 0.43 eV in a change between two junctions, which beats predicting no change (0.73 eV) only through one of the five. Two barriers calculated as 1.1 eV were measured as 0.16 and 0.30 eV, and one calculated as −0.54 eV as 0.15 eV. HSE06, which hadn't been chosen beforehand, did better on the same five, with 0.37 eV in a value and 0.16 eV in a change. The barrier for electrons did worse than predicting no change, with a mean error of 1.2 eV on six junctions, whose values were derived from valence offsets and gaps, or from tunnelling fits that their authors call underestimates (Kim et al., 2017 and 2019; Cho et al., 2021). Alloys and the gaps are unchecked.", "properties": {"barrier for holes": {"bar": "missed, with too few cases, an error in a change of 0.43 eV, against a bar of 0.35 and 0.73 for predicting no change, and an error in a value of 0.58 eV, against a bar of 0.17", "least_change_taken_as_resolved": "0.75 eV"}}, "failed": {"barrier for electrons": "an error in a change of 0.83 eV, against a bar of 0.13 and 0.27 for predicting no change"}}, "warnings": "An alloy is one small ordered cell, the interfaces are undoped, and the atoms don't vibrate. Whether a layer could be grown, or would relax its strain, separate or take another structure, is untested. Each bulk layer keeps a centre of inversion, so a ferroelectric is calculated unpolarised. The superlattice's free planes can polarise. In five junctions with a titanate, barring their moves in the plane changed the r²SCAN line-up by up to 0.05 eV. Relaxed in the DFT code's r²SCAN, eleven alloys' lattice constants lay from 0.1% below to 0.8% above the interpolated ones, so an alloy's strains can be out by that much. Two B cations in equal amounts are in rock-salt order, whose gap may be far from a random alloy's. The layers share an AO plane at one interface and a BO₂ plane at the other, and the barriers are the mean of the two. Those planes leave no charge even where the cations' valences differ, so any electron gas is left out.", "definitions": "The barrier for electrons is the second layer's conduction edge less the first's, and that for holes is the first's valence edge less the second's. Of the four methods, the last is the result, and the only one that the check against measurements speaks of. The substrate only sets the lattice in the plane. Strain is positive under tension, against a lattice that in an alloy is interpolated linearly between calculated ones.", "barriers_from_the_first_layer_into_the_second_eV": {"r²SCAN": {"electrons": -0.102, "holes": 0.1}, "HSE06": {"electrons": 0.11, "holes": 0.274}, "dielectric-dependent hybrid": {"electrons": 0.005, "holes": 0.034}, "that hybrid with spin–orbit coupling": {"electrons": 0.004, "holes": 0.033}}, "calculated_alignment": "between straddling and staggered, as one barrier is under 0.1 eV", "layers": [{"material": "Ba₀.₅Pb₀.₅SnO₃", "is_an_ordered_model_of_an_alloy": true, "strains_along_the_cell_vectors_in_the_plane_percent": [-2.72, -2.72], "principal_strains_in_the_plane_percent": [-2.72, -2.72], "strain_along_the_growth_percent": 2.97, "mean_bonds_A": {"Sn–O": 2.053}, "mean_B_O_B_angles_degrees": {"in the plane": 161.5, "across the plane": 174.3}, "electronic_permittivity_r2scan": 4.89, "share_of_exact_exchange": 0.205, "orbitals_of_the_edges_r2scan": {"valence": {"O 2s": 0.008, "O 2p": 0.706, "Sn 5p": 0.016, "Pb 6s": 0.263, "Pb 6p": 0.006}, "conduction": {"O 2s": 0.177, "O 2p": 0.178, "Sn 5s": 0.601, "Ba 6s": 0.014, "Pb 6s": 0.026}}, "gap_eV": {"r²SCAN": 2.175, "HSE06": 2.838, "dielectric-dependent hybrid": 3.174, "that hybrid with spin–orbit coupling": 3.159}, "structure_before_relaxing_A": {"symbols": ["O", "O", "O", "O", "O", "O", "O", "O", "O", "O", "O", "O", "Sn", "Sn", "Sn", "Sn", "Ba", "Pb", "Ba", "Pb"], "cell": [[5.643, 0.0, 0.0], [0.0, 5.643, 0.0], [0.0, 0.0, 8.340045]], "positions": [[1.269675, 1.551825, -0.208523], [4.091175, 1.269675, 0.208523], [1.551825, 4.373325, -0.208523], [4.373325, 4.091175, 0.208523], [0.282121, 0.0, 2.085011], [2.539379, 2.8215, 2.085011], [1.551825, 1.269675, 4.378545], [4.373325, 1.551825, 3.9615], [1.269675, 4.091175, 4.378545], [4.091175, 4.373325, 3.9615], [-0.282121, 0.0, 6.255034], [3.103621, 2.8215, 6.255034], [0.0, 0.0, 0.0], [2.8215, 2.8215, 0.0], [0.0, 0.0, 4.170023], [2.8215, 2.8215, 4.170023], [2.8215, 0.0, 2.085011], [0.0, 2.8215, 2.085011], [2.8215, 0.0, 6.255034], [0.0, 2.8215, 6.255034]]}, "structure_after_relaxing_A": {"symbols": ["O", "O", "O", "O", "O", "O", "O", "O", "O", "O", "O", "O", "Sn", "Sn", "Sn", "Sn", "Ba", "Pb", "Ba", "Pb"], "cell": [[5.643, 0.0, 0.0], [0.0, 5.643, 0.0], [0.0, -0.028123, 8.446365]], "positions": [[1.17475, 1.619693, 8.401829], [4.011114, 1.191185, 0.030936], [1.631886, 4.423692, 8.415429], [4.46825, 3.995184, 0.044536], [0.052308, -0.007031, 2.111591], [2.66259, 2.814469, 2.111591], [1.631886, 1.177123, 4.254118], [4.46825, 1.633754, 4.178647], [1.17475, 3.981122, 4.267718], [4.011114, 4.437753, 4.192247], [5.590692, -0.021093, 6.334774], [2.98041, 2.800407, 6.334774], [-0.0, 0.0, -0.0], [2.8215, 2.8215, -0.0], [-0.0, -0.014062, 4.223182], [2.8215, 2.807438, 4.223182], [2.836534, -0.007031, 2.111591], [0.098902, 2.814469, 2.111591], [2.806466, -0.021093, 6.334774], [-0.098902, 2.800407, 6.334774]]}}, {"material": "BaTiO₃", "is_an_ordered_model_of_an_alloy": false, "strains_along_the_cell_vectors_in_the_plane_percent": [-0.11, -0.11], "principal_strains_in_the_plane_percent": [-0.11, -0.11], "strain_along_the_growth_percent": 0.07, "mean_bonds_A": {"Ti–O": 1.996}, "mean_B_O_B_angles_degrees": {"in the plane": 180.0, "across the plane": 180.0}, "electronic_permittivity_r2scan": 6.04, "share_of_exact_exchange": 0.166, "orbitals_of_the_edges_r2scan": {"valence": {"O 2p": 1.0}, "conduction": {"Ti 3d": 1.0}}, "gap_eV": {"r²SCAN": 2.173, "HSE06": 3.223, "dielectric-dependent hybrid": 3.212, "that hybrid with spin–orbit coupling": 3.197}, "structure_before_relaxing_A": {"symbols": ["O", "O", "O", "O", "O", "O", "O", "O", "O", "O", "O", "O", "Ti", "Ti", "Ti", "Ti", "Ba", "Ba", "Ba", "Ba"], "cell": [[5.643, 0.0, 0.0], [0.0, 5.643, 0.0], [0.0, 0.0, 7.993095]], "positions": [[1.269675, 1.551825, -0.19985], [4.091175, 1.269675, 0.19985], [1.551825, 4.373325, -0.19985], [4.373325, 4.091175, 0.19985], [0.282118, 0.0, 1.998274], [2.539382, 2.8215, 1.998274], [1.269675, 1.551825, 4.196397], [4.091175, 1.269675, 3.796698], [1.551825, 4.373325, 4.196397], [4.373325, 4.091175, 3.796698], [-0.282118, 0.0, 5.994821], [3.103618, 2.8215, 5.994821], [0.0, 0.0, 0.0], [2.8215, 2.8215, 0.0], [0.0, 0.0, 3.996547], [2.8215, 2.8215, 3.996547], [2.8215, 0.0, 1.998274], [0.0, 2.8215, 1.998274], [2.8215, 0.0, 5.994821], [0.0, 2.8215, 5.994821]]}, "structure_after_relaxing_A": {"symbols": ["O", "O", "O", "O", "O", "O", "O", "O", "O", "O", "O", "O", "Ti", "Ti", "Ti", "Ti", "Ba", "Ba", "Ba", "Ba"], "cell": [[5.643, 0.0, 0.0], [0.0, 5.643, 0.0], [0.0, 0.0, 7.993716]], "positions": [[1.410785, 1.410812, 7.993655], [4.232285, 1.410688, 6.1e-05], [1.410715, 4.232312, 7.993655], [4.232215, 4.232188, 6.1e-05], [7.4e-05, 4.6e-05, 1.998429], [2.821426, 2.821546, 1.998429], [1.410785, 1.410812, 3.996919], [4.232285, 1.410688, 3.996797], [1.410715, 4.232312, 3.996919], [4.232215, 4.232188, 3.996797], [5.642926, -4.6e-05, 5.995287], [2.821574, 2.821454, 5.995287], [0.0, 0.0, 0.0], [2.8215, 2.8215, 0.0], [0.0, 0.0, 3.996858], [2.8215, 2.8215, 3.996858], [2.821514, -8e-06, 1.998429], [-1.4e-05, 2.821492, 1.998429], [2.821486, 8e-06, 5.995287], [1.4e-05, 2.821508, 5.995287]]}}], "superlattice": {"thicknesses_A": {"Ba₀.₅Pb₀.₅SnO₃": 23.2, "BaTiO₃": 26.0}, "atoms_held": [1, 3, 6, 8, 11, 14, 17, 20, 23, 26, 29, 31, 34, 36, 39, 42, 45, 48, 51, 53, 56, 59, 63, 66, 70, 73, 76, 79, 82, 85, 89, 92, 95, 98, 102, 105, 108, 111, 115, 118], "structure_before_relaxing_A": {"symbols": ["O", "O", "O", "O", "O", "O", "O", "O", "O", "O", "O", "O", "O", "O", "O", "O", "O", "O", "O", "O", "O", "O", "O", "O", "O", "O", "O", "O", "O", "O", "O", "O", "O", "Sn", "Sn", "Sn", "Sn", "Sn", "Sn", "Sn", "Sn", "Sn", "Sn", "Sn", "Ba", "Ba", "Ba", "Pb", "Pb", "Pb", "Ba", "Ba", "Pb", "Pb", "Pb", "O", "O", "O", "O", "O", "O", "O", "O", "O", "O", "O", "O", "O", "O", "O", "O", "O", "O", "O", "O", "O", "O", "O", "O", "O", "O", "O", "O", "O", "O", "O", "O", "O", "O", "O", "O", "O", "O", "O", "Ti", "Ti", "Ti", "Ti", "Ti", "Ti", "Ti", "Ti", "Ti", "Ti", "Ti", "Ti", "Ti", "Ba", "Ba", "Ba", "Ba", "Ba", "Ba", "Ba", "Ba", "Ba", "Ba", "Ba", "Ba", "Ba"], "cell": [[5.643, 0.0, 0.0], [0.0, 5.643, 0.0], [0.0, -0.077338, 49.207081]], "positions": [[1.17475, 1.570478, 49.162545], [1.17475, 1.619693, 8.401829], [1.17475, 1.59157, 16.848194], [4.011114, 1.163062, 8.477301], [4.011114, 1.134939, 16.923666], [1.631886, 4.374477, 49.176145], [1.631886, 4.423692, 8.415429], [1.631886, 4.395569, 16.861794], [4.46825, 3.967061, 8.490901], [4.46825, 3.938938, 16.937266], [0.052308, 5.635969, 2.111591], [0.052308, 5.607846, 10.557956], [0.052308, 5.579723, 19.004321], [2.66259, 2.814469, 2.111591], [2.66259, 2.786346, 10.557956], [2.66259, 2.758223, 19.004321], [1.631886, 1.177123, 4.254118], [1.631886, 1.149, 12.700483], [1.631886, 1.120877, 21.146848], [4.46825, 1.633754, 4.178647], [4.46825, 1.605631, 12.625012], [4.46825, 1.577508, 21.071377], [1.17475, 3.981122, 4.267718], [1.17475, 3.952999, 12.714083], [1.17475, 3.924876, 21.160448], [4.011114, 4.437753, 4.192247], [4.011114, 4.40963, 12.638612], [4.011114, 4.381507, 21.084977], [5.590692, 5.621907, 6.334774], [5.590692, 5.593784, 14.781139], [2.98041, 2.800407, 6.334774], [2.98041, 2.772284, 14.781139], [2.98041, 2.744161, 23.227504], [-0.0, 0.0, 0.0], [-0.0, 5.614877, 8.446365], [-0.0, 5.586754, 16.89273], [2.8215, 2.793377, 8.446365], [2.8215, 2.765254, 16.89273], [-0.0, 5.628938, 4.223182], [-0.0, 5.600815, 12.669547], [-0.0, 5.572692, 21.115912], [2.8215, 2.807438, 4.223182], [2.8215, 2.779315, 12.669547], [2.8215, 2.751192, 21.115912], [2.836534, 5.635969, 2.111591], [2.836534, 5.607846, 10.557956], [2.836534, 5.579723, 19.004321], [0.098902, 2.814469, 2.111591], [0.098902, 2.786346, 10.557956], [0.098902, 2.758223, 19.004321], [2.806466, 5.621907, 6.334774], [2.806466, 5.593784, 14.781139], [5.544098, 2.800407, 6.334774], [5.544098, 2.772284, 14.781139], [5.544098, 2.744161, 23.227504], [1.410785, 1.333474, 25.225872], [1.410785, 1.333474, 33.219588], [1.410785, 1.333474, 41.213304], [4.232285, 1.33335, 25.225994], [4.232285, 1.33335, 33.21971], [4.232285, 1.33335, 41.213426], [4.232285, 1.410688, 6.1e-05], [1.410715, 4.154974, 25.225872], [1.410715, 4.154974, 33.219588], [1.410715, 4.154974, 41.213304], [4.232215, 4.15485, 25.225994], [4.232215, 4.15485, 33.21971], [4.232215, 4.15485, 41.213426], [4.232215, 4.232188, 6.1e-05], [7.4e-05, 5.565708, 27.224362], [7.4e-05, 5.565708, 35.218078], [7.4e-05, 5.565708, 43.211794], [2.821426, 2.744208, 27.224362], [2.821426, 2.744208, 35.218078], [2.821426, 2.744208, 43.211794], [1.410785, 1.333474, 29.222852], [1.410785, 1.333474, 37.216568], [1.410785, 1.333474, 45.210284], [4.232285, 1.33335, 29.22273], [4.232285, 1.33335, 37.216446], [4.232285, 1.33335, 45.210162], [1.410715, 4.154974, 29.222852], [1.410715, 4.154974, 37.216568], [1.410715, 4.154974, 45.210284], [4.232215, 4.15485, 29.22273], [4.232215, 4.15485, 37.216446], [4.232215, 4.15485, 45.210162], [5.642926, 5.565616, 23.227504], [5.642926, 5.565616, 31.22122], [5.642926, 5.565616, 39.214936], [5.642926, 5.565616, 47.208652], [2.821574, 2.744116, 31.22122], [2.821574, 2.744116, 39.214936], [2.821574, 2.744116, 47.208652], [-0.0, 5.565662, 25.225933], [-0.0, 5.565662, 33.219649], [-0.0, 5.565662, 41.213365], [2.8215, 2.744162, 25.225933], [2.8215, 2.744162, 33.219649], [2.8215, 2.744162, 41.213365], [2.8215, 2.8215, 0.0], [-0.0, 5.565662, 29.222791], [-0.0, 5.565662, 37.216507], [-0.0, 5.565662, 45.210223], [2.8215, 2.744162, 29.222791], [2.8215, 2.744162, 37.216507], [2.8215, 2.744162, 45.210223], [2.821514, 5.565654, 27.224362], [2.821514, 5.565654, 35.218078], [2.821514, 5.565654, 43.211794], [5.642986, 2.744154, 27.224362], [5.642986, 2.744154, 35.218078], [5.642986, 2.744154, 43.211794], [2.821486, 5.56567, 23.227504], [2.821486, 5.56567, 31.22122], [2.821486, 5.56567, 39.214936], [2.821486, 5.56567, 47.208652], [1.4e-05, 2.74417, 31.22122], [1.4e-05, 2.74417, 39.214936], [1.4e-05, 2.74417, 47.208652]]}, "structure_after_relaxing_A": {"symbols": ["O", "O", "O", "O", "O", "O", "O", "O", "O", "O", "O", "O", "O", "O", "O", "O", "O", "O", "O", "O", "O", "O", "O", "O", "O", "O", "O", "O", "O", "O", "O", "O", "O", "Sn", "Sn", "Sn", "Sn", "Sn", "Sn", "Sn", "Sn", "Sn", "Sn", "Sn", "Ba", "Ba", "Ba", "Pb", "Pb", "Pb", "Ba", "Ba", "Pb", "Pb", "Pb", "O", "O", "O", "O", "O", "O", "O", "O", "O", "O", "O", "O", "O", "O", "O", "O", "O", "O", "O", "O", "O", "O", "O", "O", "O", "O", "O", "O", "O", "O", "O", "O", "O", "O", "O", "O", "O", "O", "O", "Ti", "Ti", "Ti", "Ti", "Ti", "Ti", "Ti", "Ti", "Ti", "Ti", "Ti", "Ti", "Ti", "Ba", "Ba", "Ba", "Ba", "Ba", "Ba", "Ba", "Ba", "Ba", "Ba", "Ba", "Ba", "Ba"], "cell": [[5.643, 0.0, 0.0], [0.0, 5.643, 0.0], [0.0, -0.077338, 49.207081]], "positions": [[1.453091, 1.368769, 49.262362], [1.17475, 1.619693, 8.401829], [1.182701, 1.582733, 16.861275], [4.011114, 1.163062, 8.477301], [4.009472, 1.127987, 16.929211], [1.471822, 4.127619, 49.289632], [1.631886, 4.423692, 8.415429], [1.631832, 4.391859, 16.85955], [4.46825, 3.967061, 8.490901], [4.476371, 3.930837, 16.914705], [-0.014085, 5.769654, 2.141137], [0.052308, 5.607846, 10.557956], [0.037028, 5.449857, 19.006258], [2.912857, 2.782766, 2.101166], [2.66259, 2.786346, 10.557956], [2.682905, 2.786145, 19.006225], [1.636874, 1.170639, 4.257186], [1.631886, 1.149, 12.700483], [1.628522, 1.116332, 21.116983], [4.475514, 1.650478, 4.215612], [4.46825, 1.605631, 12.625012], [4.456382, 1.5708, 21.089982], [1.177245, 3.995253, 4.211843], [1.17475, 3.952999, 12.714083], [1.171056, 3.92791, 21.167775], [4.012673, 4.437824, 4.192637], [4.011114, 4.40963, 12.638612], [4.0116, 4.375359, 21.113074], [5.594901, 5.515156, 6.33812], [5.590692, 5.593784, 14.781139], [2.970031, 2.824366, 6.333267], [2.98041, 2.772284, 14.781139], [2.957565, 2.730521, 23.235237], [0.001018, -0.016653, 0.068272], [0.0, 5.614877, 8.446365], [0.000762, 5.589958, 16.890897], [2.8215, 2.793377, 8.446365], [2.823495, 2.763519, 16.895791], [-0.003881, 5.632293, 4.236813], [0.0, 5.600815, 12.669547], [-0.003743, 5.572638, 21.119679], [2.79934, 2.811148, 4.215661], [2.8215, 2.779315, 12.669547], [2.808138, 2.750808, 21.119511], [2.798136, 5.614712, 2.084367], [2.836534, 5.607846, 10.557956], [2.833593, 5.589233, 19.009316], [-0.16879, 2.71108, 2.118519], [0.098902, 2.786346, 10.557956], [0.090295, 2.859974, 19.013772], [2.806124, 5.634702, 6.335299], [2.806466, 5.593784, 14.781139], [5.537422, 2.889446, 6.337416], [5.544098, 2.772284, 14.781139], [5.466368, 2.657353, 23.251275], [1.462515, 1.366176, 25.223352], [1.410785, 1.333474, 33.219588], [1.391432, 1.273803, 41.218805], [4.285691, 1.326881, 25.225082], [4.232285, 1.33335, 33.21971], [4.253232, 1.274074, 41.219091], [4.205091, 1.440925, 0.065582], [1.467179, 4.156603, 25.20392], [1.410715, 4.154974, 33.219588], [1.426515, 4.101258, 41.220336], [4.299281, 4.177623, 25.21802], [4.232215, 4.15485, 33.21971], [4.218252, 4.100924, 41.220052], [4.211639, 4.180369, 0.073553], [0.014925, 5.580472, 27.220087], [7.4e-05, 5.565708, 35.218078], [0.001502, 5.56236, 43.230976], [2.828369, 2.767904, 27.210299], [2.821426, 2.744208, 35.218078], [2.8229, 2.737364, 43.207579], [1.430785, 1.392054, 29.217608], [1.410785, 1.333474, 37.216568], [1.433001, 1.381594, 45.224296], [4.20921, 1.389609, 29.216512], [4.232285, 1.33335, 37.216446], [4.213923, 1.382543, 45.226765], [1.390689, 4.209371, 29.221494], [1.410715, 4.154974, 37.216568], [1.397386, 4.198264, 45.218805], [4.250876, 4.212879, 29.21847], [4.232215, 4.15485, 37.216446], [4.250341, 4.199676, 45.220652], [5.627307, 5.650256, 23.232666], [5.642511, 5.581307, 31.22466], [5.642926, 5.565616, 39.214936], [5.65117, 5.571724, 47.194067], [2.821295, 2.75871, 31.220878], [2.821574, 2.744116, 39.214936], [2.820541, 2.753612, 47.229065], [-0.10138, 5.548431, 25.206454], [0.0, 5.565662, 33.219649], [0.00108, 5.657255, 41.207389], [2.6981, 2.735965, 25.221651], [2.8215, 2.744162, 33.219649], [2.822372, 2.839177, 41.235334], [2.799484, 2.807839, 0.077947], [-0.004925, 5.463356, 29.213866], [0.0, 5.565662, 37.216507], [0.002934, 5.459722, 45.200974], [2.81416, 2.644227, 29.222891], [2.8215, 2.744162, 37.216507], [2.821065, 2.642216, 45.249833], [2.804257, 5.550492, 27.224761], [2.821514, 5.565654, 35.218078], [2.823407, 5.563489, 43.21834], [5.617906, 2.725549, 27.214233], [5.642986, 2.744154, 35.218078], [5.643634, 2.737125, 43.219305], [2.778031, 5.549833, 23.243813], [2.820469, 5.550142, 31.231041], [2.821486, 5.56567, 39.214936], [2.827572, 5.538381, 47.217143], [-0.001765, 2.728286, 31.229761], [1.4e-05, 2.74417, 39.214936], [-0.004905, 2.721195, 47.232378]]}}, "run_times": ["r²SCAN relaxation of a strained layer in the DFT code, 4 runs (20 atoms): 16 to 62 s each on 16 vCPUs (AMD EPYC, Intel Xeon).", "r²SCAN bands and permittivity of a strained layer in the DFT code, 2 runs (20 atoms): 61 to 86 s each on 16 vCPUs (AMD EPYC).", "r²SCAN, HSE06, dielectric-dependent hybrid and spin–orbit levels of a strained layer in the DFT code, 2 runs (20 atoms): 120 to 134 s each on 16 vCPUs (AMD EPYC).", "r²SCAN relaxation of the superlattice (120 atoms): 408 s on 16 vCPUs (Intel Xeon)."]}